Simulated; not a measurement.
{"formula": "ThAu2", "space_group": "P6/mmm", "property": "surface energy and work function", "of": {"face": "(1 0 -1 0)", "terminations": ["Th, with Au at 1.38 Å beneath it as cut", "Au, with Au at 1.38 Å beneath it as cut"]}, "method": {"name": "r²SCAN on a slab", "program": "dft", "known_error": "In our r²SCAN tests, work functions were 0.2 eV too low on average and up to 0.7 (37 faces of 16 crystals), and five elements' mean surface energies within 21% of measurement; compounds' are untested."}, "notes": ["The slab was started in the crystal's magnetic order, and no other was tried at the face.", "The surface stress is rough: in our test on one face of a metal, it went from 0.8 to 1.9 N/m with the mesh and the thickness.", "The cut breaks 36.4 Th–Au (3.25 Å) and 6.1 Au–Au (2.76 Å) bonds per nm², for the two new faces together.", "The slab's two sides differ, so its energy and stress are their means, and any pair of numbers is in the order of the terminations.", "The slab is bare and stoichiometric. A learned potential (PET-OMat) chose its cut and starting positions, from which r²SCAN relaxed it, with its middle held. A reconstruction may have been missed, and no other thickness was tried.", "The values leave out spin–orbit coupling."], "values": {"mean_surface_energy_J_per_m2": 1.55, "work_function_eV": [2.66, 4.22], "mean_tensile_surface_stress_averaged_over_directions_N_per_m": 0.0, "outer_atoms_move_out_from_slab_middle_A": [{"Th": -0.3}, {"Au": -0.16}]}, "structure": {"cell": {"a": 4.78, "c": 3.449}, "sites": [["Th", "1a", 0, 0, 0], ["Au", "2d", "1/3", "2/3", 0.5]], "relaxed_in": "r²SCAN", "starting_structure": "a measured one from the Crystallography Open Database", "slab": {"atoms": 12, "thickness_A": 16.6, "surface_cell": {"a": 3.45, "b": 4.78, "gamma": 90.0}}}, "ground_state": {"method": "r²SCAN", "program": "dft", "energy_above_hull_meV_per_atom": 0, "magnetic_order": "none"}, "notes_on_the_results": {"notes": ["Another cut of this face gives 1.48 J/m², as the mean of its two sides.", "Another cut of this face gives 1.55 J/m²."]}, "run_times": {"this_property": ["The learned potential PET-OMat, first guess at the structure, which DFT may not use (3 atoms): 7 s on 4 vCPUs (Intel Xeon).", "The learned potential PET-OMat, screening and relaxations of candidate slabs, 3 runs (at most 96 atoms): from 19 s (1 face) to 88 s (12 faces) on 16 vCPUs, summing to 2.1 min.", "r²SCAN relaxation in a fixed cell, 6 runs (spin-polarised, cell with vacuum): from 36 s (12 atoms, 64 k-points, 5 steps) to 3.9 min (24 atoms, 44 k-points, 5 steps) on 16 vCPUs, summing to 8.9 min.", "r²SCAN single point, 5 runs (spin-polarised, cell with vacuum): from 32 s (12 atoms, 144 k-points) to 8.8 min (24 atoms, 96 k-points) on 16 vCPUs (Intel Xeon), summing to 15 min.", "r²SCAN single point, 5 runs (spin-polarised): from 42 s (3 atoms, 2,736 k-points) to 9.7 min (6 atoms, 1,596 k-points) on 4 vCPUs (Intel Xeon), summing to 25 min.", "r²SCAN single point (24 atoms, 84 k-points, spin-polarised, cell with vacuum): 5 s on one H100 GPU.", "Together these used 8.7 vCPU-hours and 5 s of an H100.", "These runs were for 6 cuts of its faces together."]}}